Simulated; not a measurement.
{"formula": "MgHg(SeO4)2", "space_group": "C2/m", "property": "spin–orbit splittings at the band edges", "method": {"name": "r²SCAN with spin–orbit coupling", "program": "dft", "known_error": "In our tests on 11 semiconductors with no atom heavier than tellurium, r²SCAN's split-off energies were typically 5% under the measured ones (in Carrier and Wei, arXiv:cond-mat/0403409), while its gaps are usually too narrow, and its spin splittings have had only one test against measurement (Sakano et al., arXiv:1205.3005)."}, "notes": ["The bands, and so the gap, were made self-consistent with spin–orbit coupling, with no atom moved.", "The crystal has an inversion, which with time reversal keeps every level twofold, so no band's spins are split.", "Coordinates of k are in the reciprocal axes of the conventional cell.", "The remaining notes are on the crystal's structure and ground state.", "The gap in r²SCAN is typically 20 to 30% too narrow, by our tests."], "structure": {"cell": {"a": 8.435, "b": 5.574, "c": 7.166, "beta": 94.19}, "sites": [["Mg", "2a", 0, 0, 0], ["Hg", "2c", 0, 0, 0.5], ["Se", "4i", 0.3462, 0, 0.7758], ["O", "4i", 0.2305, 0, 0.9459], ["O", "4i", 0.2533, 0, 0.5631], ["O", "8j", 0.0391, 0.2594, 0.2128]], "relaxed_in": "r²SCAN", "starting_structure": "a calculated one from the Alexandria database"}, "values": {"r²SCAN_gap_without_the_coupling_eV": 2.59, "r²SCAN_gap_with_the_coupling_eV": 2.54, "valence_top_at": "near k = (0, 0.67, 0.5)", "conduction_bottom_at": "Γ", "valence_spin_splitting_meV": 0, "valence_spin_splitting_coefficient_α_eV_Å": 0, "conduction_spin_splitting_meV": 0, "conduction_spin_splitting_coefficient_α_eV_Å": 0}, "ground_state": {"method": "r²SCAN", "program": "dft", "energy_above_hull_meV_per_atom": 0, "magnetic_order": "none"}, "notes_on_the_results": {"notes": ["Without the coupling, neither edge is a threefold level that lies clear of the other bands, so no split-off energy is given."]}, "run_times": {"this_property": ["r²SCAN+SOC single point with band energies (12 atoms, 64 k-points, with a search for the band edges over many further k-points): 10 s on 16 vCPUs (AMD EPYC)."]}}